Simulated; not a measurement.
{"series": "Ge on Mg in MgZnO₂", "what_changes": "the dopant's concentration, and with it the shape of its ordered array", "about": "These values are gathered from the members' own records, and the series may have further members that aren't given here. A pair of members is compared in the methods that have both. The methods disagree on it if two put it in opposite orders, each by more than any stated margin, and it's otherwise too close to tell if one is within that margin. Signs are counted likewise. A percentage is null where the mean size is within the margin. Agreement between methods doesn't show that they're right.", "quantities": [{"quantity": "free electrons for each dopant, with holes negative", "methods_and_checks": ["Plane-wave PAW calculations in VASP 6.6.1 (our patched build) of ordered supercells with the undoped lattice, on r²SCAN's structures (with rVV10 in a layered host), with no spin–orbit coupling. Our own script unfolds their bands onto the host's."], "members": [{"member": "3.12% of the Mg sites (6.6×10²⁰ cm⁻³)", "note": "In r²SCAN, TASK and LAK other states lie between the host's edges, so the cell's own gap is narrower.", "r²SCAN": 0.0, "TASK": 0.0, "LAK": 0.0}, {"member": "6.25% of the Mg sites (1.3×10²¹ cm⁻³)", "note": "In HSE06, r²SCAN, TASK and LAK a band edge isn't well defined.", "HSE06": 0.0, "r²SCAN": 0.0, "TASK": 0.0, "LAK": 0.0}, {"member": "12.5% of the Mg sites (2.6×10²¹ cm⁻³)", "note": "Here the host is distorted throughout the cell, which changes its bands too. In HSE06, r²SCAN, TASK and LAK a band edge isn't well defined.", "HSE06": 0.0, "r²SCAN": 0.0, "TASK": 0.0, "LAK": 0.0}], "agreement": {"margin": 0.15, "all methods": {"on_each_member's_sign": {"agree": 0, "disagree": 0, "too_close_to_tell": 3}, "on_each_pair's_order": {"agree": 0, "disagree": 0, "too_close_to_tell": 3}}, "TASK against r²SCAN": {"on_each_member's_sign": {"agree": 0, "disagree": 0, "too_close_to_tell": 3}, "on_each_pair's_order": {"agree": 0, "disagree": 0, "too_close_to_tell": 3}, "mean_difference": 0.0, "mean_absolute_difference_as_percent_of_the_mean_size": null, "mean_absolute_difference_in_changes_between_members_as_percent_of_their_mean_size": null}, "LAK against r²SCAN": {"on_each_member's_sign": {"agree": 0, "disagree": 0, "too_close_to_tell": 3}, "on_each_pair's_order": {"agree": 0, "disagree": 0, "too_close_to_tell": 3}, "mean_difference": 0.0, "mean_absolute_difference_as_percent_of_the_mean_size": null, "mean_absolute_difference_in_changes_between_members_as_percent_of_their_mean_size": null}, "HSE06 against r²SCAN": {"on_each_member's_sign": {"agree": 0, "disagree": 0, "too_close_to_tell": 2}, "on_each_pair's_order": {"agree": 0, "disagree": 0, "too_close_to_tell": 1}, "mean_difference": 0.0, "mean_absolute_difference_as_percent_of_the_mean_size": null, "mean_absolute_difference_in_changes_between_members_as_percent_of_their_mean_size": null}}}, {"quantity": "the gap between the cell's own filled and empty bands, at the undoped lattice, in eV", "methods_and_checks": ["Plane-wave PAW calculations in VASP 6.6.1 (our patched build) of ordered supercells with the undoped lattice, on r²SCAN's structures (with rVV10 in a layered host), with no spin–orbit coupling. Our own script unfolds their bands onto the host's. It's over the k-points that were run, and counts the dopant's own bands. It's negative where they overlap, and isn't given where the carriers are clearly free or a band is partly filled."], "members": [{"member": "3.12% of the Mg sites (6.6×10²⁰ cm⁻³)", "note": "In r²SCAN, TASK and LAK other states lie between the host's edges, so the cell's own gap is narrower.", "r²SCAN": 1.438, "TASK": 2.338, "LAK": 1.545}, {"member": "6.25% of the Mg sites (1.3×10²¹ cm⁻³)", "note": "In HSE06, r²SCAN, TASK and LAK a band edge isn't well defined.", "HSE06": 2.353, "r²SCAN": 1.64, "TASK": 2.512, "LAK": 1.745}, {"member": "12.5% of the Mg sites (2.6×10²¹ cm⁻³)", "note": "Here the host is distorted throughout the cell, which changes its bands too. In HSE06, r²SCAN, TASK and LAK a band edge isn't well defined.", "HSE06": 2.805, "r²SCAN": 2.037, "TASK": 2.912, "LAK": 2.153}], "agreement": {"margin": 0.01, "all methods": {"on_each_member's_sign": {"agree": 3, "disagree": 0}, "on_each_pair's_order": {"agree": 3, "disagree": 0}}, "TASK against r²SCAN": {"on_each_member's_sign": {"agree": 3, "disagree": 0}, "on_each_pair's_order": {"agree": 3, "disagree": 0}, "mean_difference": 0.882, "mean_absolute_difference_as_percent_of_the_mean_size": 51.7, "mean_absolute_difference_in_changes_between_members_as_percent_of_their_mean_size": 4.7}, "LAK against r²SCAN": {"on_each_member's_sign": {"agree": 3, "disagree": 0}, "on_each_pair's_order": {"agree": 3, "disagree": 0}, "mean_difference": 0.109, "mean_absolute_difference_as_percent_of_the_mean_size": 6.4, "mean_absolute_difference_in_changes_between_members_as_percent_of_their_mean_size": 1.8}, "HSE06 against r²SCAN": {"on_each_member's_sign": {"agree": 2, "disagree": 0}, "on_each_pair's_order": {"agree": 1, "disagree": 0}, "mean_difference": 0.741, "mean_absolute_difference_as_percent_of_the_mean_size": 40.3, "mean_absolute_difference_in_changes_between_members_as_percent_of_their_mean_size": 13.9}}}, {"quantity": "the lattice's mean linear strain over the dopants' density, in Å³", "methods_and_checks": ["r²SCAN in VASP 6.6.1 (our patched build): the stress of an ordered supercell, relaxed at the undoped lattice, over the host's stiffness. Against measured lattices, for 17 dopants in Si, Ge, diamond, GaAs, GaSb and two oxides, the median error in the strain over the dopants' density was 0.25 Å³, or 9%, with every sign right, which passed our check. In those oxides, Nb's in SrTiO₃ was 1% too large, and Sn's in In₂O₃ 37% too small. It has no layered host."], "members": [{"member": "3.12% of the Mg sites (6.6×10²⁰ cm⁻³)", "note": "In r²SCAN, TASK and LAK other states lie between the host's edges, so the cell's own gap is narrower.", "r²SCAN": 1.69}, {"member": "6.25% of the Mg sites (1.3×10²¹ cm⁻³)", "note": "In HSE06, r²SCAN, TASK and LAK a band edge isn't well defined.", "r²SCAN": 1.59}, {"member": "12.5% of the Mg sites (2.6×10²¹ cm⁻³)", "note": "Here the host is distorted throughout the cell, which changes its bands too. In HSE06, r²SCAN, TASK and LAK a band edge isn't well defined.", "r²SCAN": 1.5}]}]}